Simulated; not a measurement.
{"material": "amorphous As₁₈P₉Se₅₂Te₂₁", "family": "infrared chalcogenide glasses", "design": {"base": "Se", "second": "As", "second_percent": 18, "third": "Te", "third_percent": 21, "fourth": "P", "fourth_percent": 9}, "nominal_atomic_percent": {"As": 18.0, "P": 9.0, "Se": 52.0, "Te": 21.0}, "method": "One cell of this glass, which learned potentials quenched from the melt and DFT then relaxed. One cell's values scatter about the glass's. The melts were cooled under a load, which was chosen to bring six trial glasses near their measured densities. So fast a quench leaves more disorder than a real glass has, and the composition may really crystallise or unmix. The cells were relaxed in r²SCAN+rVV10 at one k-point, without spin, first by VASP and then more tightly by our DFT code, which moved this cell's atoms by up to 0.21 Å. The density, the neighbours, the spectrum and HSE06's levels are our DFT code's, of the cells as it left them. The moduli, the formation energy and any dielectric constant are VASP's, of the cells as VASP had left them. A cell counts as relaxed if no force is over 0.15 eV/Å. A learned potential proposes how the ions follow a strain or a field, and directions in which it slides are pinned. That can leave one cell's modulus a fifth too high. The moduli are Voigt's averages, an upper bound. Neighbours are counted within 0.4 Å of the sum of their covalent radii but not across four-membered rings, and their means are over the atoms. The mean bond length averages each kind of bond's median. The formation energy is from the elements' crystals and molecules, whose runs had their own cutoff and k-meshes, with no correction. The electrons' responses are plain r²SCAN's. The spectrum is our DFT code's, of independent electrons on a 2×2×2 mesh, with the empty bands raised by HSE06's shift. Tauc's line is fitted where α is 100,000 to 400,000 per cm. The index is at 1550 nm, from that spectrum alone. The index leaves out the defects' absorption, below the Tauc gap or under 0.25 eV in r²SCAN. From that cut up to the foot of the range of Tauc's fit, or to 0.2 eV above the cut if that is higher, ε₂ is capped by a curve of Tauc's form, (1 − cut/E)², which is scaled to meet the spectrum there, so that ε₂ falls to zero with no step. That shape is a choice. The cut, and the share of ε₂ that the cap keeps, are the whole glass's. A nearly gapless cell's index can be a fifth from the others'. In plain r²SCAN this cell's gap is 0.30 eV at Γ, but 0.24 eV on the spectrum's mesh, so a gap at Γ overstates its band gap.", "check_against_measurements": {"summary": "Against measurements on chalcogenide films and glasses, this method's mean error, and its root-mean-square error in a change, were: density 3% low and 4% (32 cases, and 1 with no value); Young's modulus 14% low and 20% (32 cases); index 7% high and 11% (18 cases); dielectric constant κ 4% high and 24% (8 cases, and 2 with no value); Tauc gap 22% low and 29% (27 cases). Over amorphous materials of all sorts, they were 1% high and 2% for 50 bond lengths, and 1% high and 13% for 53 coordination numbers. Between like materials the Tauc gap did no better than predicting no change. There were too few cases to judge dielectric constant κ. No formation energy or thermal conductivity was compared. The check didn't have the cap on the spectrum, or our DFT code's relaxation, spectra and levels, so the errors with those are untested.", "properties": {"density": {"bar": "met", "least_change_taken_as_resolved": "10%"}, "Young's modulus": {"bar": "missed, with an error in a change of 20%, against a bar of 13% and 44% for predicting no change", "least_change_taken_as_resolved": "22%"}, "refractive index": {"bar": "missed, with an error in a change of 11%, against a bar of 3.5% and 22% for predicting no change", "least_change_taken_as_resolved": "13%"}, "mean bond length": {"bar": "missed, with an error in a change of 2.7% among films, against a bar of 2% and 22% for predicting no change", "least_change_taken_as_resolved": "4%"}, "mean coordination number": {"bar": "missed, with an error in a change of 13% (15% among films), against a bar of 10% and 69% for predicting no change", "least_change_taken_as_resolved": "17%"}}, "failed": {"Tauc gap, between like materials": "an error in a change of 29%, against a bar of 9% and 24% for predicting no change"}}, "atoms_in_the_cell": {"As": 17, "P": 9, "Se": 50, "Te": 20}, "density_g_per_cm3": 4.663, "youngs_modulus_gpa": null, "mean_coordination": 2.312, "mean_bond_length_angstrom": 2.465, "formation_energy_ev_per_atom": 0.014, "refractive_index": 3.166, "tauc_gap_ev": 1.301, "bulk_modulus_gpa": null, "shear_modulus_gpa": null, "hse06_gap_between_levels_at_gamma_ev": 0.504, "failures": ["It gave no response to a field. As VASP had left it, its gap in r²SCAN is under 0.25 eV, which is too narrow for a finite field."], "structure_from_the_learned_potential": {"cubic_cell_side_angstrom": 14.252, "positions_angstrom": {"As": [[1.72, 1.645, 10.034], [11.932, 11.919, 8.651], [8.623, 10.666, 6.495], [2.262, 7.263, 0.854], [6.726, 0.914, 10.576], [9.388, 4.579, 4.331], [5.219, 8.852, 3.763], [2.431, 3.625, 2.561], [1.93, 6.204, 10.026], [13.252, 7.694, 12.769], [11.109, 2.603, 6.746], [5.137, 4.188, 10.631], [4.397, 5.137, 6.254], [7.231, 12.982, 1.972], [2.553, 9.464, 9.329], [1.746, 0.097, 1.057], [9.876, 1.335, 12.457]], "P": [[13.902, 2.663, 4.765], [7.477, 1.821, 0.985], [11.278, 4.853, 12.572], [8.069, 6.718, 6.835], [3.338, 10.229, 6.328], [10.389, 6.606, 7.154], [10.492, 12.279, 3.386], [1.378, 4.762, 8.208], [14.072, 0.303, 7.155]], "Se": [[6.798, 0.042, 14.051], [1.38, 7.964, 12.864], [8.075, 12.03, 8.323], [8.839, 3.048, 6.125], [7.22, 9.177, 2.413], [7.803, 6.397, 4.628], [11.153, 8.683, 7.277], [9.604, 2.324, 0.455], [6.602, 5.357, 12.227], [7.042, 7.37, 11.058], [8.432, 5.653, 1.265], [13.453, 11.25, 10.445], [4.515, 6.669, 2.959], [13.333, 12.459, 6.705], [5.074, 2.152, 11.885], [1.673, 14.076, 8.437], [0.26, 0.303, 11.421], [11.795, 2.723, 11.895], [3.632, 10.001, 2.292], [3.447, 1.763, 1.3], [13.187, 5.602, 11.504], [10.712, 5.415, 8.865], [7.124, 5.296, 8.07], [2.216, 4.858, 0.481], [8.592, 2.448, 10.801], [0.028, 3.174, 9.075], [11.749, 1.994, 4.462], [2.374, 12.048, 5.3], [1.36, 9.542, 7.227], [3.792, 7.356, 9.083], [3.95, 9.887, 12.361], [12.044, 4.826, 0.511], [6.242, 3.556, 0.96], [6.067, 1.726, 8.466], [9.509, 12.362, 1.346], [7.294, 8.737, 7.404], [3.141, 13.344, 13.643], [2.915, 4.636, 11.496], [0.744, 0.646, 5.076], [0.258, 7.396, 2.173], [12.549, 10.048, 0.487], [7.587, 0.855, 3.052], [6.989, 11.218, 11.072], [11.529, 14.132, 9.475], [11.277, 5.758, 5.243], [10.491, 9.943, 3.501], [0.317, 5.927, 6.774], [4.229, 10.915, 8.358], [3.063, 3.495, 7.434], [0.053, 2.981, 2.54]], "Te": [[9.951, 0.357, 7.507], [5.434, 3.357, 4.521], [10.775, 6.857, 1.326], [14.184, 1.381, 13.742], [2.542, 6.366, 4.741], [6.952, 7.586, 0.427], [6.278, 13.847, 6.77], [12.847, 13.111, 2.722], [12.993, 8.674, 10.313], [6.831, 11.605, 4.75], [6.063, 10.704, 13.488], [4.274, 0.994, 5.298], [9.856, 9.561, 13.109], [3.783, 12.399, 3.186], [12.486, 9.32, 4.895], [0.012, 9.96, 2.454], [1.874, 11.097, 13.393], [9.371, 11.862, 11.667], [13.013, 12.62, 14.234], [9.585, 7.757, 10.959]]}}, "structure_relaxed_by_dft": {"cubic_cell_side_angstrom": 14.208, "positions_angstrom": {"As": [[1.701, 1.654, 9.792], [11.87, 11.941, 8.699], [8.629, 10.869, 6.724], [2.415, 7.208, 0.613], [6.525, 1.016, 10.816], [9.136, 4.625, 4.313], [5.142, 8.814, 3.766], [2.522, 3.588, 2.505], [1.616, 6.081, 9.838], [13.279, 7.686, 12.415], [11.212, 2.803, 6.64], [4.793, 4.263, 10.811], [4.296, 5.056, 6.361], [7.27, 12.976, 1.927], [2.501, 9.401, 9.456], [1.792, 0.133, 1.001], [9.585, 1.442, 12.329]], "P": [[13.937, 2.497, 4.686], [7.547, 1.873, 1.123], [11.283, 4.788, 12.596], [8.124, 6.86, 6.96], [3.449, 10.112, 6.506], [10.481, 6.724, 6.98], [10.504, 12.188, 3.204], [1.16, 4.682, 7.987], [13.995, 0.181, 7.05]], "Se": [[6.747, 0.113, 14.129], [1.511, 7.864, 12.613], [7.789, 12.277, 8.466], [8.88, 3.19, 6.255], [7.294, 9.274, 2.745], [7.455, 6.291, 4.889], [11.202, 8.822, 7.046], [9.629, 2.345, 0.395], [5.748, 5.566, 12.611], [6.391, 7.542, 11.504], [8.734, 5.892, 1.341], [13.508, 11.266, 10.396], [4.568, 6.646, 2.895], [13.127, 12.327, 6.622], [4.753, 2.165, 12.009], [1.609, 13.884, 8.316], [0.459, 0.277, 11.356], [11.608, 2.657, 11.775], [3.761, 10.082, 2.218], [3.567, 1.719, 1.303], [13.094, 5.486, 11.346], [11.068, 5.597, 8.666], [7.272, 5.606, 8.473], [2.385, 4.771, 0.382], [8.191, 2.769, 10.912], [14.075, 3.016, 8.855], [11.731, 2.008, 4.378], [2.488, 11.886, 5.394], [1.374, 9.579, 7.331], [3.591, 7.177, 9.119], [3.991, 9.805, 12.523], [12.253, 4.661, 0.467], [6.37, 3.612, 1.259], [5.463, 1.317, 8.719], [9.48, 12.221, 1.188], [7.257, 8.898, 7.398], [3.191, 13.263, 13.605], [2.423, 4.388, 11.313], [0.697, 0.415, 4.929], [0.418, 7.357, 1.979], [12.578, 10.036, 0.264], [7.812, 0.812, 3.127], [6.937, 11.022, 11.38], [11.721, 14.189, 9.544], [11.035, 5.989, 4.889], [10.554, 9.86, 3.373], [0.189, 5.876, 6.509], [4.288, 10.789, 8.544], [2.798, 3.359, 7.208], [0.173, 2.855, 2.475]], "Te": [[10.081, 0.658, 7.7], [5.432, 3.224, 4.745], [11.159, 6.784, 1.336], [0.063, 1.452, 13.596], [2.614, 6.316, 4.685], [7.357, 7.976, 0.548], [6.614, 14.056, 6.759], [12.846, 13.021, 2.537], [13.334, 8.72, 9.971], [6.92, 11.779, 4.892], [6.028, 10.7, 13.803], [4.207, 0.867, 5.421], [10.106, 8.815, 12.491], [3.957, 12.42, 3.347], [12.604, 9.262, 4.708], [0.068, 9.905, 2.212], [1.831, 11.084, 13.25], [9.469, 11.299, 11.494], [12.997, 12.614, 13.987], [8.796, 7.125, 10.593]]}}, "structure_as_vasp_had_left_it": {"cubic_cell_side_angstrom": 14.211, "positions_angstrom": {"As": [[1.7, 1.666, 9.801], [11.859, 11.942, 8.708], [8.675, 10.85, 6.657], [2.405, 7.217, 0.632], [6.525, 1.004, 10.831], [9.242, 4.608, 4.274], [5.103, 8.826, 3.778], [2.519, 3.595, 2.519], [1.609, 6.088, 9.862], [13.288, 7.701, 12.435], [11.194, 2.807, 6.653], [4.79, 4.266, 10.816], [4.286, 5.111, 6.343], [7.25, 12.989, 1.941], [2.527, 9.409, 9.486], [1.783, 0.139, 1.012], [9.567, 1.456, 12.324]], "P": [[13.945, 2.493, 4.702], [7.526, 1.88, 1.114], [11.288, 4.796, 12.624], [8.162, 6.838, 6.891], [3.475, 10.137, 6.534], [10.511, 6.69, 7.005], [10.488, 12.187, 3.211], [1.17, 4.693, 8.008], [13.997, 0.175, 7.064]], "Se": [[6.736, 0.119, 14.126], [1.525, 7.873, 12.625], [7.84, 12.231, 8.424], [8.868, 3.163, 6.192], [7.238, 9.317, 2.726], [7.61, 6.337, 4.775], [11.222, 8.789, 7.062], [9.604, 2.362, 0.389], [5.731, 5.571, 12.62], [6.374, 7.531, 11.487], [8.699, 5.915, 1.312], [13.498, 11.284, 10.417], [4.553, 6.653, 2.909], [13.131, 12.326, 6.633], [4.74, 2.158, 12.003], [1.603, 13.886, 8.338], [0.455, 0.289, 11.364], [11.596, 2.673, 11.783], [3.699, 10.096, 2.247], [3.561, 1.726, 1.306], [13.114, 5.485, 11.395], [11.045, 5.574, 8.717], [7.238, 5.601, 8.375], [2.376, 4.777, 0.393], [8.174, 2.777, 10.894], [14.08, 3.024, 8.842], [11.744, 1.989, 4.4], [2.537, 11.941, 5.453], [1.4, 9.621, 7.361], [3.588, 7.17, 9.132], [3.99, 9.798, 12.541], [12.221, 4.646, 0.506], [6.349, 3.619, 1.251], [5.437, 1.235, 8.735], [9.46, 12.222, 1.201], [7.302, 8.879, 7.325], [3.185, 13.272, 13.617], [2.417, 4.384, 11.328], [0.703, 0.414, 4.948], [0.38, 7.357, 1.965], [12.539, 10.055, 0.256], [7.8, 0.831, 3.122], [6.995, 11.021, 11.341], [11.706, 14.192, 9.552], [11.172, 5.864, 4.984], [10.529, 9.857, 3.383], [0.203, 5.903, 6.536], [4.339, 10.772, 8.572], [2.83, 3.397, 7.234], [0.169, 2.848, 2.491]], "Te": [[10.067, 0.647, 7.7], [5.435, 3.263, 4.735], [11.137, 6.793, 1.335], [0.051, 1.461, 13.609], [2.567, 6.331, 4.675], [7.348, 8.021, 0.522], [6.637, 14.041, 6.758], [12.832, 13.021, 2.552], [13.378, 8.736, 9.984], [6.928, 11.792, 4.861], [6.045, 10.739, 13.754], [4.229, 0.896, 5.427], [10.112, 8.716, 12.462], [3.947, 12.437, 3.353], [12.591, 9.255, 4.704], [0.032, 9.908, 2.198], [1.819, 11.096, 13.248], [9.529, 11.246, 11.518], [12.987, 12.637, 13.993], [8.769, 7.078, 10.55]]}}, "notes_on_the_results": {"why_null": "Values of youngs_modulus_gpa, bulk_modulus_gpa and shear_modulus_gpa that aren't known to be sound are left out."}, "run_times": ["melt and quench on a learned NEP in LAMMPS, and an anneal on PET-MAD-S 1.6, 6 runs (96 to 104 atoms): 1,105 to 1,233 s each on 4 vCPUs (AMD EPYC).", "r²SCAN+rVV10 relaxation in our DFT code, 6 runs (96 to 104 atoms): 71 to 308 s each on 8 vCPUs (AMD EPYC, Intel Xeon).", "r²SCAN optical spectrum and HSE06 levels in our DFT code, 6 runs (96 to 104 atoms): 134 to 327 s each on 16 vCPUs (AMD EPYC, Intel Xeon)."]}